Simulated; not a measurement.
{"material": "amorphous SmYO₃ on GaN", "family": "amorphous insulators on GaN and silicon carbide", "design": {"channel": "GaN", "host": "Sm", "guest": "Y", "share": 0.5, "nitrogen": 0}, "what": "one periodic stack of amorphous SmYO₃ and GaN(0001), with two interfaces", "formula": "Ga120Sm20Y20H18N120O69", "method": "Quenched from the melt with the learned potential PET-MAD, and partly relaxed in r²SCAN (our DFT code) with the channel's inner planes held. The barriers use this stack's line-up, HSE06 edges for the channel, and dielectric-dependent PBE0 edges for the vibrating glass. The channel is two mirrored halves, whose backs are capped with hydrogen and face each other across a gap.", "check_against_measurements": {"summary": "Barriers for holes were compared with 18 photoemission values from three groups, mostly of simple oxides on GaN. A change of insulator within one group's values was 0.63 eV off, against 1.03 eV for predicting no change, but among the metal oxides alone it was hardly better than predicting no change. Barriers for electrons failed the same check (1.6 eV off, no better than no change), and oxynitrides, the interface's own dipole and the other properties are unchecked.", "properties": {"barrier for holes": {"bar": "missed, with an error in a change of 0.63 eV, where 0.5 was allowed and predicting no change gives 1.03", "least_change_taken_as_resolved": "0.65 eV"}}, "failed": {"barrier for electrons": "an error in a change of 1.63 eV, against a bar of 0.50 and 1.60 for predicting no change"}}, "known_limit": "Against 12 measured cases on GaN and SiC, ten of this method's conduction edges were within about 0.8 eV, as often high as low. MgO's was about 3 eV too low, and that of an oxide of Al and Ti 1.5 eV too high. So a change in the barrier for electrons between insulators was no better than predicting none. Where our DFT code holds a lanthanide's 4f shell in the core, it uses pslibrary's PAW files with an added f projector. That projector was set by agreement with VASP, so a repeat in VASP isn't wholly independent.", "caveats": ["The learned potential treated Sm as Y. DFT has Sm with its 4f shell in the core, so the edges leave out any 4f levels.", "By our own rule, a cell is partly crystallised if its cations' strongest Bragg peak is over half a perfect crystal's. Glassy ones have 0.15 to 0.4 of it, and some lie between.", "The hybrid's gaps of these glasses can miss those of real films by about 2 eV either way. Silica's is 9.9 eV against a measured 8.9 (Afanas'ev and Stesmans, 2000), and MgO's barriers on GaN are 2.3 eV for holes and 0.1 for electrons, against a measured 1.2 and 2.8 (Supardan and colleagues, 2019)."], "quench_ps": 13.8, "partly_crystallised": false, "strongest_bragg_peak_of_the_cations": 0.343, "barriers_ev": {"electrons": 0.855, "holes": 1.42}, "r2scan_gap_at_one_k_point_ev": 2.32, "largest_force_left_ev_angstrom": 0.257, "structure_from_learned_potential": {"lattice_angstrom": [[9.567, 5.524, 0.0], [-9.567, 5.524, 0.0], [0.0, 0.0, 46.061]], "sites_fractional": [["Ga", 0.0045, 0.502, 0.6009], ["Ga", 0.1723, 0.8378, 0.6122], ["Ga", 0.0, 0.9954, 0.6119], ["Ga", 0.1676, 0.3262, 0.6108], ["Ga", 0.3387, 0.6685, 0.6104], ["Ga", 0.3429, 0.1699, 0.6073], ["Ga", 0.4967, 0.4956, 0.6099], ["Ga", 0.6648, 0.8266, 0.6095], ["Ga", 0.508, 0.0078, 0.6089], ["Ga", 0.6803, 0.3358, 0.6088], ["Ga", 0.8333, 0.665, 0.6105], ["Ga", 0.8321, 0.1596, 0.608], ["N", 0.1718, 0.6711, 0.5959], ["N", 0.3357, 0.9985, 0.5951], ["N", 0.1673, 0.1615, 0.5958], ["N", 0.33, 0.4975, 0.5956], ["N", 0.5024, 0.8355, 0.5956], ["N", 0.5114, 0.3374, 0.5949], ["N", 0.6663, 0.6612, 0.5953], ["N", 0.8353, 0.9937, 0.5954], ["N", 0.673, 0.1686, 0.5935], ["N", 0.8395, 0.5051, 0.5939], ["N", 0.0028, 0.8313, 0.5969], ["N", 0.0025, 0.332, 0.5958], ["Ga", 0.1699, 0.6702, 0.5525], ["Ga", 0.3334, 0.9994, 0.553], ["Ga", 0.166, 0.1652, 0.5533], ["Ga", 0.3329, 0.4996, 0.5534], ["Ga", 0.5009, 0.834, 0.5532], ["Ga", 0.5018, 0.3346, 0.5528], ["Ga", 0.6664, 0.6658, 0.5532], ["Ga", 0.8337, 0.998, 0.5531], ["Ga", 0.667, 0.1667, 0.5521], ["Ga", 0.8319, 0.5008, 0.5516], ["Ga", 0.0006, 0.8334, 0.554], ["Ga", 0.0005, 0.3312, 0.5522], ["N", 0.0, 0.5, 0.5389], ["N", 0.1667, 0.8333, 0.5389], ["N", 0.0, 0.0, 0.5389], ["N", 0.1667, 0.3333, 0.5389], ["N", 0.3333, 0.6667, 0.5389], ["N", 0.3333, 0.1667, 0.5389], ["N", 0.5, 0.5, 0.5389], ["N", 0.6667, 0.8333, 0.5389], ["N", 0.5, 0.0, 0.5389], ["N", 0.6667, 0.3333, 0.5389], ["N", 0.8333, 0.6667, 0.5389], ["N", 0.8333, 0.1667, 0.5389], ["Ga", 0.0, 0.5, 0.4964], ["Ga", 0.1667, 0.8333, 0.4964], ["Ga", 0.0, 0.0, 0.4964], ["Ga", 0.1667, 0.3333, 0.4964], ["Ga", 0.3333, 0.6667, 0.4964], ["Ga", 0.3333, 0.1667, 0.4964], ["Ga", 0.5, 0.5, 0.4964], ["Ga", 0.6667, 0.8333, 0.4964], ["Ga", 0.5, 0.0, 0.4964], ["Ga", 0.6667, 0.3333, 0.4964], ["Ga", 0.8333, 0.6667, 0.4964], ["Ga", 0.8333, 0.1667, 0.4964], ["N", 0.1667, 0.6667, 0.4825], ["N", 0.3333, 1.0, 0.4825], ["N", 0.1667, 0.1667, 0.4825], ["N", 0.3333, 0.5, 0.4825], ["N", 0.5, 0.8333, 0.4825], ["N", 0.5, 0.3333, 0.4825], ["N", 0.6667, 0.6667, 0.4825], ["N", 0.8333, 1.0, 0.4825], ["N", 0.6667, 0.1667, 0.4825], ["N", 0.8333, 0.5, 0.4825], ["N", 0.0, 0.8333, 0.4825], ["N", 1.0, 0.3333, 0.4825], ["Ga", 0.1667, 0.6667, 0.44], ["Ga", 0.3333, 1.0, 0.44], ["Ga", 0.1667, 0.1667, 0.44], ["Ga", 0.3333, 0.5, 0.44], ["Ga", 0.5, 0.8333, 0.44], ["Ga", 0.5, 0.3333, 0.44], ["Ga", 0.6667, 0.6667, 0.44], ["Ga", 0.8333, 1.0, 0.44], ["Ga", 0.6667, 0.1667, 0.44], ["Ga", 0.8333, 0.5, 0.44], ["Ga", 0.0, 0.8333, 0.44], ["Ga", 1.0, 0.3333, 0.44], ["N", 0.0, 0.5, 0.4261], ["N", 0.1667, 0.8333, 0.4261], ["N", 0.0, 0.0, 0.4261], ["N", 0.1667, 0.3333, 0.4261], ["N", 0.3333, 0.6667, 0.4261], ["N", 0.3333, 0.1667, 0.4261], ["N", 0.5, 0.5, 0.4261], ["N", 0.6667, 0.8333, 0.4261], ["N", 0.5, 0.0, 0.4261], ["N", 0.6667, 0.3333, 0.4261], ["N", 0.8333, 0.6667, 0.4261], ["N", 0.8333, 0.1667, 0.4261], ["Ga", 0.0, 0.5, 0.3836], ["Ga", 0.1667, 0.8333, 0.3836], ["Ga", 0.0, 0.0, 0.3836], ["Ga", 0.1667, 0.3333, 0.3836], ["Ga", 0.3333, 0.6667, 0.3836], ["Ga", 0.3333, 0.1667, 0.3836], ["Ga", 0.5, 0.5, 0.3836], ["Ga", 0.6667, 0.8333, 0.3836], ["Ga", 0.5, 0.0, 0.3836], ["Ga", 0.6667, 0.3333, 0.3836], ["Ga", 0.8333, 0.6667, 0.3836], ["Ga", 0.8333, 0.1667, 0.3836], ["N", 0.1667, 0.6667, 0.3697], ["N", 0.3333, 1.0, 0.3697], ["N", 0.1667, 0.1667, 0.3697], ["N", 0.3333, 0.5, 0.3697], ["N", 0.5, 0.8333, 0.3697], ["N", 0.5, 0.3333, 0.3697], ["N", 0.6667, 0.6667, 0.3697], ["N", 0.8333, 1.0, 0.3697], ["N", 0.6667, 0.1667, 0.3697], ["N", 0.8333, 0.5, 0.3697], ["N", 0.0, 0.8333, 0.3697], ["N", 1.0, 0.3333, 0.3697], ["H", 0.3333, 1.0, 0.3476], ["H", 0.1667, 0.1667, 0.3476], ["H", 0.3333, 0.5, 0.3476], ["H", 0.5, 0.8333, 0.3476], ["H", 0.6667, 0.6667, 0.3476], ["H", 0.6667, 0.1667, 0.3476], ["H", 0.8333, 0.5, 0.3476], ["H", 0.0, 0.8333, 0.3476], ["H", 1.0, 0.3333, 0.3476], ["Ga", 0.9993, 0.5009, 0.9993], ["Ga", 0.1584, 0.8276, 0.0011], ["Ga", 0.0071, 0.0043, 0.9986], ["Ga", 0.1658, 0.3364, 0.9973], ["Ga", 0.3335, 0.6686, 0.9999], ["Ga", 0.336, 0.1716, 0.9977], ["Ga", 0.498, 0.5019, 0.0093], ["Ga", 0.6698, 0.8371, 0.0003], ["Ga", 0.5034, 0.0003, 0.9991], ["Ga", 0.6709, 0.3332, 0.0014], ["Ga", 0.8209, 0.657, 0.9992], ["Ga", 0.8405, 0.1658, 0.9991], ["N", 0.1669, 0.6665, 0.0145], ["N", 0.3327, 0.001, 0.0119], ["N", 0.1721, 0.1729, 0.0131], ["N", 0.3301, 0.4999, 0.0145], ["N", 0.501, 0.8346, 0.014], ["N", 0.5012, 0.3346, 0.0143], ["N", 0.6646, 0.6687, 0.0153], ["N", 0.8389, 0.0005, 0.0141], ["N", 0.6699, 0.1644, 0.0138], ["N", 0.8338, 0.5, 0.0148], ["N", 0.9909, 0.829, 0.0132], ["N", 0.0021, 0.3354, 0.0134], ["Ga", 0.1663, 0.6663, 0.0564], ["Ga", 0.3336, 0.0002, 0.0554], ["Ga", 0.1674, 0.1678, 0.0555], ["Ga", 0.33, 0.4996, 0.0573], ["Ga", 0.5002, 0.8337, 0.0561], ["Ga", 0.4998, 0.331, 0.0573], ["Ga", 0.6691, 0.6693, 0.0577], ["Ga", 0.8349, 0.0008, 0.056], ["Ga", 0.6676, 0.1655, 0.0561], ["Ga", 0.8343, 0.5005, 0.0565], ["Ga", 0.9984, 0.8332, 0.0558], ["Ga", 0.0002, 0.3335, 0.0557], ["N", 0.0, 0.5, 0.0703], ["N", 0.1667, 0.8333, 0.0703], ["N", 0.0, 0.0, 0.0703], ["N", 0.1667, 0.3333, 0.0703], ["N", 0.3333, 0.6667, 0.0703], ["N", 0.3333, 0.1667, 0.0703], ["N", 0.5, 0.5, 0.0703], ["N", 0.6667, 0.8333, 0.0703], ["N", 0.5, 0.0, 0.0703], ["N", 0.6667, 0.3333, 0.0703], ["N", 0.8333, 0.6667, 0.0703], ["N", 0.8333, 0.1667, 0.0703], ["Ga", 0.0, 0.5, 0.1128], ["Ga", 0.1667, 0.8333, 0.1128], ["Ga", 0.0, 0.0, 0.1128], ["Ga", 0.1667, 0.3333, 0.1128], ["Ga", 0.3333, 0.6667, 0.1128], ["Ga", 0.3333, 0.1667, 0.1128], ["Ga", 0.5, 0.5, 0.1128], ["Ga", 0.6667, 0.8333, 0.1128], ["Ga", 0.5, 0.0, 0.1128], ["Ga", 0.6667, 0.3333, 0.1128], ["Ga", 0.8333, 0.6667, 0.1128], ["Ga", 0.8333, 0.1667, 0.1128], ["N", 0.1667, 0.6667, 0.1267], ["N", 0.3333, 1.0, 0.1267], ["N", 0.1667, 0.1667, 0.1267], ["N", 0.3333, 0.5, 0.1267], ["N", 0.5, 0.8333, 0.1267], ["N", 0.5, 0.3333, 0.1267], ["N", 0.6667, 0.6667, 0.1267], ["N", 0.8333, 1.0, 0.1267], ["N", 0.6667, 0.1667, 0.1267], ["N", 0.8333, 0.5, 0.1267], ["N", 0.0, 0.8333, 0.1267], ["N", 1.0, 0.3333, 0.1267], ["Ga", 0.1667, 0.6667, 0.1692], ["Ga", 0.3333, 1.0, 0.1692], ["Ga", 0.1667, 0.1667, 0.1692], ["Ga", 0.3333, 0.5, 0.1692], ["Ga", 0.5, 0.8333, 0.1692], ["Ga", 0.5, 0.3333, 0.1692], ["Ga", 0.6667, 0.6667, 0.1692], ["Ga", 0.8333, 1.0, 0.1692], ["Ga", 0.6667, 0.1667, 0.1692], ["Ga", 0.8333, 0.5, 0.1692], ["Ga", 0.0, 0.8333, 0.1692], ["Ga", 1.0, 0.3333, 0.1692], ["N", 0.0, 0.5, 0.1831], ["N", 0.1667, 0.8333, 0.1831], ["N", 0.0, 0.0, 0.1831], ["N", 0.1667, 0.3333, 0.1831], ["N", 0.3333, 0.6667, 0.1831], ["N", 0.3333, 0.1667, 0.1831], ["N", 0.5, 0.5, 0.1831], ["N", 0.6667, 0.8333, 0.1831], ["N", 0.5, 0.0, 0.1831], ["N", 0.6667, 0.3333, 0.1831], ["N", 0.8333, 0.6667, 0.1831], ["N", 0.8333, 0.1667, 0.1831], ["Ga", 0.0, 0.5, 0.2255], ["Ga", 0.1667, 0.8333, 0.2255], ["Ga", 0.0, 0.0, 0.2255], ["Ga", 0.1667, 0.3333, 0.2255], ["Ga", 0.3333, 0.6667, 0.2255], ["Ga", 0.3333, 0.1667, 0.2255], ["Ga", 0.5, 0.5, 0.2255], ["Ga", 0.6667, 0.8333, 0.2255], ["Ga", 0.5, 0.0, 0.2255], ["Ga", 0.6667, 0.3333, 0.2255], ["Ga", 0.8333, 0.6667, 0.2255], ["Ga", 0.8333, 0.1667, 0.2255], ["N", 0.1667, 0.6667, 0.2394], ["N", 0.3333, 1.0, 0.2394], ["N", 0.1667, 0.1667, 0.2394], ["N", 0.3333, 0.5, 0.2394], ["N", 0.5, 0.8333, 0.2394], ["N", 0.5, 0.3333, 0.2394], ["N", 0.6667, 0.6667, 0.2394], ["N", 0.8333, 1.0, 0.2394], ["N", 0.6667, 0.1667, 0.2394], ["N", 0.8333, 0.5, 0.2394], ["N", 0.0, 0.8333, 0.2394], ["N", 1.0, 0.3333, 0.2394], ["H", 0.3333, 1.0, 0.2616], ["H", 0.1667, 0.1667, 0.2616], ["H", 0.3333, 0.5, 0.2616], ["H", 0.5, 0.8333, 0.2616], ["H", 0.6667, 0.6667, 0.2616], ["H", 0.6667, 0.1667, 0.2616], ["H", 0.8333, 0.5, 0.2616], ["H", 0.0, 0.8333, 0.2616], ["H", 1.0, 0.3333, 0.2616], ["Sm", 0.434, 0.4532, 0.7397], ["Y", 0.2176, 0.4597, 0.7915], ["O", 0.1858, 0.429, 0.745], ["Y", 0.8109, 0.4397, 0.8717], ["O", 0.5311, 0.6019, 0.9189], ["Sm", 0.7929, 0.9721, 0.676], ["O", 0.4793, 0.0295, 0.8604], ["O", 0.9995, 0.5166, 0.9601], ["O", 0.6418, 0.3084, 0.9037], ["Sm", 0.892, 0.3182, 0.6743], ["O", 0.6327, 0.4963, 0.7736], ["O", 0.3019, 0.7792, 0.914], ["Y", 0.0402, 0.2597, 0.8616], ["O", 0.9749, 0.5473, 0.9015], ["O", 0.6516, 0.9916, 0.816], ["O", 0.4676, 0.4888, 0.6492], ["O", 0.2991, 0.2924, 0.7775], ["O", 0.6006, 0.9427, 0.7021], ["O", 0.1157, 0.815, 0.8503], ["O", 0.3308, 0.7929, 0.8193], ["O", 0.8933, 0.5356, 0.8269], ["Y", 0.2031, 0.1329, 0.6739], ["O", 0.7079, 0.7728, 0.8245], ["O", 0.1808, 0.3638, 0.9576], ["Sm", 0.8276, 0.9681, 0.8017], ["O", 0.6805, 0.8383, 0.9611], ["Y", 0.053, 0.9446, 0.8749], ["O", 0.4859, 0.7636, 0.8677], ["O", 0.3368, 0.6613, 0.9608], ["O", 0.8267, 0.6498, 0.6506], ["Sm", 0.7491, 0.4486, 0.7373], ["Y", 0.5085, 0.7826, 0.9307], ["Sm", 0.3912, 0.8743, 0.6743], ["O", 0.656, 0.802, 0.6489], ["Sm", 0.4474, 0.2062, 0.8743], ["O", 0.3564, 0.1924, 0.9573], ["Y", 0.7637, 0.6228, 0.8117], ["O", 0.5241, 0.0439, 0.6478], ["O", 0.1015, 0.9753, 0.7168], ["Sm", 0.4935, 0.7288, 0.8184], ["O", 0.2906, 0.7756, 0.7226], ["Sm", 0.1091, 0.7412, 0.8062], ["O", 0.6043, 0.4575, 0.852], ["Sm", 0.4775, 0.3609, 0.811], ["O", 0.0052, 0.0589, 0.769], ["O", 0.0965, 0.5675, 0.782], ["Sm", 0.472, 0.0305, 0.8051], ["O", 0.0216, 0.1156, 0.8978], ["Sm", 0.5507, 0.241, 0.6744], ["O", 0.4668, 0.6163, 0.7085], ["Sm", 0.9062, 0.8517, 0.7437], ["O", 0.5086, 0.0004, 0.958], ["Y", 0.3104, 0.964, 0.9385], ["O", 0.5046, 0.0001, 0.7583], ["O", 0.5883, 0.4376, 0.7087], ["O", 0.4351, 0.6296, 0.7734], ["O", 0.8413, 0.1444, 0.647], ["Sm", 0.5669, 0.4227, 0.9361], ["Y", 0.6975, 0.1806, 0.9371], ["Y", 0.8497, 0.3364, 0.8066], ["Y", 0.5048, 0.791, 0.7388], ["O", 0.8116, 0.8025, 0.7008], ["O", 0.1561, 0.2995, 0.6505], ["Sm", 0.1589, 0.5308, 0.9308], ["Y", 0.8579, 0.9679, 0.9326], ["O", 0.914, 0.8192, 0.9084], ["Y", 0.0939, 0.2133, 0.7344], ["O", 0.7381, 0.3488, 0.6469], ["O", 0.1334, 0.8204, 0.9614], ["O", 0.3711, 0.1941, 0.6462], ["Y", 0.6377, 0.6223, 0.6764], ["O", 0.2487, 0.9621, 0.7852], ["O", 0.7279, 0.9041, 0.7572], ["O", 0.6849, 0.9965, 0.9103], ["O", 0.8332, 0.2514, 0.8603], ["O", 0.3777, 0.4993, 0.8285], ["O", 0.3835, 0.065, 0.6978], ["O", 0.6108, 0.2544, 0.8106], ["Y", 0.1981, 0.2175, 0.9298], ["O", 0.9422, 0.6458, 0.7254], ["Y", 0.106, 0.573, 0.733], ["O", 0.3282, 0.1772, 0.8344], ["Sm", 0.286, 0.4888, 0.6752], ["O", 0.3333, 0.6779, 0.6501], ["O", 0.8218, 0.3162, 0.7608], ["Y", 0.6601, 0.0119, 0.8645], ["O", 0.7642, 0.6064, 0.9608], ["O", 0.1999, 0.4302, 0.8899], ["O", 0.851, 0.1572, 0.9594], ["O", 0.0873, 0.4861, 0.69], ["Sm", 0.9918, 0.7857, 0.6791], ["Sm", 0.7175, 0.1159, 0.7352], ["O", 0.1811, 0.8444, 0.6529], ["Y", 0.4297, 0.5215, 0.8776], ["O", 0.0298, 0.3006, 0.8144], ["Sm", 0.3, 0.9675, 0.7374], ["O", 0.7248, 0.2778, 0.7059], ["O", 0.2596, 0.0315, 0.8979], ["O", 0.0014, 0.0475, 0.837], ["O", 0.9379, 0.7904, 0.7893], ["O", 0.6543, 0.3177, 0.9625], ["O", 0.9981, 0.9765, 0.6533], ["Sm", 0.162, 0.0883, 0.8019], ["O", 0.0407, 0.0358, 0.9593], ["Y", 0.3027, 0.8183, 0.868], ["Y", 0.9507, 0.6733, 0.9356], ["O", 0.2767, 0.3007, 0.7065], ["O", 0.3934, 0.3299, 0.9026], ["O", 0.9079, 0.1581, 0.7086]]}, "structure_after_r2scan": {"lattice_angstrom": [[9.567, 5.524, 0.0], [-9.567, 5.524, 0.0], [0.0, 0.0, 46.061]], "sites_fractional": [["Ga", 0.0009, 0.5001, 0.6006], ["Ga", 0.1664, 0.8348, 0.6117], ["Ga", 0.994, 0.9916, 0.6112], ["Ga", 0.1636, 0.3227, 0.6099], ["Ga", 0.3343, 0.6665, 0.6089], ["Ga", 0.3355, 0.1637, 0.6062], ["Ga", 0.4937, 0.4903, 0.6107], ["Ga", 0.6589, 0.8245, 0.6089], ["Ga", 0.5045, 0.0043, 0.6082], ["Ga", 0.6702, 0.3309, 0.6089], ["Ga", 0.8277, 0.662, 0.6112], ["Ga", 0.8299, 0.1613, 0.6078], ["N", 0.1673, 0.6691, 0.5952], ["N", 0.3316, 0.994, 0.5945], ["N", 0.1612, 0.1573, 0.595], ["N", 0.3289, 0.4947, 0.596], ["N", 0.4984, 0.8325, 0.5945], ["N", 0.5042, 0.3326, 0.5945], ["N", 0.6616, 0.6584, 0.5957], ["N", 0.8302, 0.9928, 0.5956], ["N", 0.67, 0.1682, 0.5934], ["N", 0.834, 0.5013, 0.5947], ["N", 0.9967, 0.8275, 0.5967], ["N", 0.0007, 0.3313, 0.595], ["Ga", 0.1693, 0.6701, 0.5523], ["Ga", 0.333, 0.9986, 0.5528], ["Ga", 0.1652, 0.1647, 0.553], ["Ga", 0.3333, 0.4992, 0.5535], ["Ga", 0.5004, 0.8338, 0.5528], ["Ga", 0.501, 0.3342, 0.5527], ["Ga", 0.6658, 0.6652, 0.5535], ["Ga", 0.8332, 0.9981, 0.5532], ["Ga", 0.6667, 0.1669, 0.5521], ["Ga", 0.8311, 0.5007, 0.5521], ["Ga", 0.9997, 0.8327, 0.554], ["Ga", 0.0004, 0.3312, 0.552], ["N", 0.0, 0.5, 0.5389], ["N", 0.1667, 0.8333, 0.5389], ["N", 0.0, 0.0, 0.5389], ["N", 0.1667, 0.3333, 0.5389], ["N", 0.3333, 0.6667, 0.5389], ["N", 0.3333, 0.1667, 0.5389], ["N", 0.5, 0.5, 0.5389], ["N", 0.6667, 0.8333, 0.5389], ["N", 0.5, 0.0, 0.5389], ["N", 0.6667, 0.3333, 0.5389], ["N", 0.8333, 0.6667, 0.5389], ["N", 0.8333, 0.1667, 0.5389], ["Ga", 0.0, 0.5, 0.4964], ["Ga", 0.1667, 0.8333, 0.4964], ["Ga", 0.0, 0.0, 0.4964], ["Ga", 0.1667, 0.3333, 0.4964], ["Ga", 0.3333, 0.6667, 0.4964], ["Ga", 0.3333, 0.1667, 0.4964], ["Ga", 0.5, 0.5, 0.4964], ["Ga", 0.6667, 0.8333, 0.4964], ["Ga", 0.5, 0.0, 0.4964], ["Ga", 0.6667, 0.3333, 0.4964], ["Ga", 0.8333, 0.6667, 0.4964], ["Ga", 0.8333, 0.1667, 0.4964], ["N", 0.1667, 0.6667, 0.4825], ["N", 0.3333, 1.0, 0.4825], ["N", 0.1667, 0.1667, 0.4825], ["N", 0.3333, 0.5, 0.4825], ["N", 0.5, 0.8333, 0.4825], ["N", 0.5, 0.3333, 0.4825], ["N", 0.6667, 0.6667, 0.4825], ["N", 0.8333, 1.0, 0.4825], ["N", 0.6667, 0.1667, 0.4825], ["N", 0.8333, 0.5, 0.4825], ["N", 0.0, 0.8333, 0.4825], ["N", 1.0, 0.3333, 0.4825], ["Ga", 0.1667, 0.6667, 0.44], ["Ga", 0.3333, 1.0, 0.44], ["Ga", 0.1667, 0.1667, 0.44], ["Ga", 0.3333, 0.5, 0.44], ["Ga", 0.5, 0.8333, 0.44], ["Ga", 0.5, 0.3333, 0.44], ["Ga", 0.6667, 0.6667, 0.44], ["Ga", 0.8333, 1.0, 0.44], ["Ga", 0.6667, 0.1667, 0.44], ["Ga", 0.8333, 0.5, 0.44], ["Ga", 0.0, 0.8333, 0.44], ["Ga", 1.0, 0.3333, 0.44], ["N", 0.0, 0.5, 0.4261], ["N", 0.1667, 0.8333, 0.4261], ["N", 0.0, 0.0, 0.4261], ["N", 0.1667, 0.3333, 0.4261], ["N", 0.3333, 0.6667, 0.4261], ["N", 0.3333, 0.1667, 0.4261], ["N", 0.5, 0.5, 0.4261], ["N", 0.6667, 0.8333, 0.4261], ["N", 0.5, 0.0, 0.4261], ["N", 0.6667, 0.3333, 0.4261], ["N", 0.8333, 0.6667, 0.4261], ["N", 0.8333, 0.1667, 0.4261], ["Ga", 0.0, 0.5, 0.3836], ["Ga", 0.1667, 0.8333, 0.3836], ["Ga", 0.0, 0.0, 0.3836], ["Ga", 0.1667, 0.3333, 0.3836], ["Ga", 0.3333, 0.6667, 0.3836], ["Ga", 0.3333, 0.1667, 0.3836], ["Ga", 0.5, 0.5, 0.3836], ["Ga", 0.6667, 0.8333, 0.3836], ["Ga", 0.5, 0.0, 0.3836], ["Ga", 0.6667, 0.3333, 0.3836], ["Ga", 0.8333, 0.6667, 0.3836], ["Ga", 0.8333, 0.1667, 0.3836], ["N", 0.1667, 0.6667, 0.3697], ["N", 0.3333, 1.0, 0.3697], ["N", 0.1667, 0.1667, 0.3697], ["N", 0.3333, 0.5, 0.3697], ["N", 0.5, 0.8333, 0.3697], ["N", 0.5, 0.3333, 0.3697], ["N", 0.6667, 0.6667, 0.3697], ["N", 0.8333, 1.0, 0.3697], ["N", 0.6667, 0.1667, 0.3697], ["N", 0.8333, 0.5, 0.3697], ["N", 0.0, 0.8333, 0.3697], ["N", 1.0, 0.3333, 0.3697], ["H", 0.3333, 1.0, 0.3476], ["H", 0.1667, 0.1667, 0.3476], ["H", 0.3333, 0.5, 0.3476], ["H", 0.5, 0.8333, 0.3476], ["H", 0.6667, 0.6667, 0.3476], ["H", 0.6667, 0.1667, 0.3476], ["H", 0.8333, 0.5, 0.3476], ["H", 0.0, 0.8333, 0.3476], ["H", 1.0, 0.3333, 0.3476], ["Ga", 0.9992, 0.5029, 0.9996], ["Ga", 0.1591, 0.8291, 0.0014], ["Ga", 0.0073, 0.0055, 0.9993], ["Ga", 0.1671, 0.3388, 0.9978], ["Ga", 0.3345, 0.6713, 0.0008], ["Ga", 0.337, 0.1734, 0.9986], ["Ga", 0.4991, 0.5042, 0.0098], ["Ga", 0.67, 0.839, 0.0009], ["Ga", 0.5054, 0.0031, 0.9991], ["Ga", 0.6725, 0.3351, 0.0012], ["Ga", 0.8221, 0.6597, 0.0001], ["Ga", 0.8405, 0.1683, 0.999], ["N", 0.1669, 0.668, 0.0148], ["N", 0.3338, 0.0023, 0.012], ["N", 0.1727, 0.1746, 0.0135], ["N", 0.3312, 0.5021, 0.0148], ["N", 0.5022, 0.8376, 0.0144], ["N", 0.5029, 0.3369, 0.0144], ["N", 0.6655, 0.6711, 0.0158], ["N", 0.8398, 0.0034, 0.0142], ["N", 0.6708, 0.1665, 0.014], ["N", 0.8341, 0.5018, 0.0151], ["N", 0.9924, 0.8309, 0.0136], ["N", 0.0027, 0.3373, 0.0134], ["Ga", 0.166, 0.6664, 0.0565], ["Ga", 0.3338, 0.0002, 0.0554], ["Ga", 0.1673, 0.1681, 0.0557], ["Ga", 0.3298, 0.4997, 0.0573], ["Ga", 0.5004, 0.8343, 0.0563], ["Ga", 0.5002, 0.3313, 0.0573], ["Ga", 0.6693, 0.6698, 0.0579], ["Ga", 0.835, 0.0014, 0.0561], ["Ga", 0.6677, 0.1658, 0.056], ["Ga", 0.8342, 0.5005, 0.0566], ["Ga", 0.9985, 0.8334, 0.056], ["Ga", 0.0001, 0.3337, 0.0556], ["N", 0.0, 0.5, 0.0703], ["N", 0.1667, 0.8333, 0.0703], ["N", 0.0, 0.0, 0.0703], ["N", 0.1667, 0.3333, 0.0703], ["N", 0.3333, 0.6667, 0.0703], ["N", 0.3333, 0.1667, 0.0703], ["N", 0.5, 0.5, 0.0703], ["N", 0.6667, 0.8333, 0.0703], ["N", 0.5, 0.0, 0.0703], ["N", 0.6667, 0.3333, 0.0703], ["N", 0.8333, 0.6667, 0.0703], ["N", 0.8333, 0.1667, 0.0703], ["Ga", 0.0, 0.5, 0.1128], ["Ga", 0.1667, 0.8333, 0.1128], ["Ga", 0.0, 0.0, 0.1128], ["Ga", 0.1667, 0.3333, 0.1128], ["Ga", 0.3333, 0.6667, 0.1128], ["Ga", 0.3333, 0.1667, 0.1128], ["Ga", 0.5, 0.5, 0.1128], ["Ga", 0.6667, 0.8333, 0.1128], ["Ga", 0.5, 0.0, 0.1128], ["Ga", 0.6667, 0.3333, 0.1128], ["Ga", 0.8333, 0.6667, 0.1128], ["Ga", 0.8333, 0.1667, 0.1128], ["N", 0.1667, 0.6667, 0.1267], ["N", 0.3333, 1.0, 0.1267], ["N", 0.1667, 0.1667, 0.1267], ["N", 0.3333, 0.5, 0.1267], ["N", 0.5, 0.8333, 0.1267], ["N", 0.5, 0.3333, 0.1267], ["N", 0.6667, 0.6667, 0.1267], ["N", 0.8333, 1.0, 0.1267], ["N", 0.6667, 0.1667, 0.1267], ["N", 0.8333, 0.5, 0.1267], ["N", 0.0, 0.8333, 0.1267], ["N", 1.0, 0.3333, 0.1267], ["Ga", 0.1667, 0.6667, 0.1692], ["Ga", 0.3333, 1.0, 0.1692], ["Ga", 0.1667, 0.1667, 0.1692], ["Ga", 0.3333, 0.5, 0.1692], ["Ga", 0.5, 0.8333, 0.1692], ["Ga", 0.5, 0.3333, 0.1692], ["Ga", 0.6667, 0.6667, 0.1692], ["Ga", 0.8333, 1.0, 0.1692], ["Ga", 0.6667, 0.1667, 0.1692], ["Ga", 0.8333, 0.5, 0.1692], ["Ga", 0.0, 0.8333, 0.1692], ["Ga", 1.0, 0.3333, 0.1692], ["N", 0.0, 0.5, 0.1831], ["N", 0.1667, 0.8333, 0.1831], ["N", 0.0, 0.0, 0.1831], ["N", 0.1667, 0.3333, 0.1831], ["N", 0.3333, 0.6667, 0.1831], ["N", 0.3333, 0.1667, 0.1831], ["N", 0.5, 0.5, 0.1831], ["N", 0.6667, 0.8333, 0.1831], ["N", 0.5, 0.0, 0.1831], ["N", 0.6667, 0.3333, 0.1831], ["N", 0.8333, 0.6667, 0.1831], ["N", 0.8333, 0.1667, 0.1831], ["Ga", 0.0, 0.5, 0.2255], ["Ga", 0.1667, 0.8333, 0.2255], ["Ga", 0.0, 0.0, 0.2255], ["Ga", 0.1667, 0.3333, 0.2255], ["Ga", 0.3333, 0.6667, 0.2255], ["Ga", 0.3333, 0.1667, 0.2255], ["Ga", 0.5, 0.5, 0.2255], ["Ga", 0.6667, 0.8333, 0.2255], ["Ga", 0.5, 0.0, 0.2255], ["Ga", 0.6667, 0.3333, 0.2255], ["Ga", 0.8333, 0.6667, 0.2255], ["Ga", 0.8333, 0.1667, 0.2255], ["N", 0.1667, 0.6667, 0.2394], ["N", 0.3333, 1.0, 0.2394], ["N", 0.1667, 0.1667, 0.2394], ["N", 0.3333, 0.5, 0.2394], ["N", 0.5, 0.8333, 0.2394], ["N", 0.5, 0.3333, 0.2394], ["N", 0.6667, 0.6667, 0.2394], ["N", 0.8333, 1.0, 0.2394], ["N", 0.6667, 0.1667, 0.2394], ["N", 0.8333, 0.5, 0.2394], ["N", 0.0, 0.8333, 0.2394], ["N", 1.0, 0.3333, 0.2394], ["H", 0.3333, 1.0, 0.2616], ["H", 0.1667, 0.1667, 0.2616], ["H", 0.3333, 0.5, 0.2616], ["H", 0.5, 0.8333, 0.2616], ["H", 0.6667, 0.6667, 0.2616], ["H", 0.6667, 0.1667, 0.2616], ["H", 0.8333, 0.5, 0.2616], ["H", 0.0, 0.8333, 0.2616], ["H", 1.0, 0.3333, 0.2616], ["Sm", 0.4118, 0.4611, 0.7386], ["Y", 0.2141, 0.4505, 0.7928], ["O", 0.1736, 0.4188, 0.7447], ["Y", 0.8142, 0.4405, 0.8729], ["O", 0.5258, 0.6133, 0.9186], ["Sm", 0.7848, 0.9805, 0.6757], ["O", 0.4836, 0.0325, 0.8637], ["O", 0.9951, 0.5202, 0.9605], ["O", 0.6411, 0.3216, 0.9045], ["Sm", 0.8594, 0.323, 0.6764], ["O", 0.6739, 0.5784, 0.781], ["O", 0.304, 0.7905, 0.9147], ["Y", 0.0356, 0.2661, 0.8646], ["O", 0.9761, 0.5583, 0.902], ["O", 0.6683, 0.0438, 0.8165], ["O", 0.4729, 0.4684, 0.6506], ["O", 0.3031, 0.3043, 0.7789], ["O", 0.5966, 0.9506, 0.7046], ["O", 0.1239, 0.8326, 0.8522], ["O", 0.3405, 0.8088, 0.8192], ["O", 0.893, 0.5473, 0.8289], ["Y", 0.1861, 0.1228, 0.6726], ["O", 0.7235, 0.8274, 0.8354], ["O", 0.1855, 0.3663, 0.9581], ["Sm", 0.8477, 0.0153, 0.8059], ["O", 0.6782, 0.8414, 0.9619], ["Y", 0.0531, 0.953, 0.8777], ["O", 0.4803, 0.7676, 0.8676], ["O", 0.3387, 0.67, 0.9619], ["O", 0.813, 0.6512, 0.6514], ["Sm", 0.7343, 0.4579, 0.7456], ["Y", 0.5082, 0.7928, 0.9317], ["Sm", 0.3833, 0.8765, 0.6738], ["O", 0.6398, 0.8021, 0.6483], ["Sm", 0.4459, 0.2137, 0.8754], ["O", 0.3587, 0.1953, 0.9584], ["Y", 0.7834, 0.6715, 0.8232], ["O", 0.5296, 0.0347, 0.6467], ["O", 0.0801, 0.9838, 0.7164], ["Sm", 0.5065, 0.7487, 0.8131], ["O", 0.2683, 0.7658, 0.724], ["Sm", 0.112, 0.7495, 0.8075], ["O", 0.6157, 0.4719, 0.8526], ["Sm", 0.5016, 0.392, 0.8088], ["O", 0.9991, 0.0681, 0.7685], ["O", 0.0874, 0.5533, 0.787], ["Sm", 0.4733, 0.056, 0.8057], ["O", 0.019, 0.1242, 0.9006], ["Sm", 0.5247, 0.2815, 0.6773], ["O", 0.4483, 0.6287, 0.7066], ["Sm", 0.8727, 0.8376, 0.7492], ["O", 0.5116, 0.006, 0.9581], ["Y", 0.3123, 0.9694, 0.9396], ["O", 0.4862, 0.993, 0.7584], ["O", 0.5891, 0.4667, 0.7121], ["O", 0.4092, 0.6268, 0.7714], ["O", 0.8447, 0.1632, 0.6467], ["Sm", 0.5635, 0.4317, 0.9373], ["Y", 0.6994, 0.1861, 0.9357], ["Y", 0.873, 0.3684, 0.8027], ["Y", 0.4842, 0.7983, 0.7391], ["O", 0.7963, 0.8034, 0.7028], ["O", 0.1521, 0.2936, 0.6493], ["Sm", 0.1611, 0.538, 0.9308], ["Y", 0.8548, 0.9717, 0.9337], ["O", 0.9069, 0.8212, 0.9091], ["Y", 0.0778, 0.2014, 0.7318], ["O", 0.708, 0.35, 0.6478], ["O", 0.135, 0.8232, 0.9618], ["O", 0.3498, 0.1713, 0.6448], ["Y", 0.6236, 0.6355, 0.6772], ["O", 0.2447, 0.9635, 0.7852], ["O", 0.6975, 0.8859, 0.7665], ["O", 0.6836, 0.9967, 0.911], ["O", 0.831, 0.2517, 0.8663], ["O", 0.3882, 0.5161, 0.8271], ["O", 0.3655, 0.0699, 0.6967], ["O", 0.6368, 0.2933, 0.7916], ["Y", 0.1974, 0.2125, 0.9315], ["O", 0.936, 0.6561, 0.7328], ["Y", 0.0804, 0.5539, 0.7364], ["O", 0.3726, 0.1804, 0.8288], ["Sm", 0.2593, 0.4863, 0.6755], ["O", 0.3222, 0.6732, 0.6482], ["O", 0.8711, 0.3593, 0.7554], ["Y", 0.6581, 0.9963, 0.8649], ["O", 0.7653, 0.6144, 0.9618], ["O", 0.2, 0.4529, 0.8861], ["O", 0.849, 0.161, 0.9593], ["O", 0.0648, 0.4957, 0.6905], ["Sm", 0.9799, 0.7783, 0.6819], ["Sm", 0.7042, 0.1288, 0.7385], ["O", 0.1673, 0.8396, 0.6522], ["Y", 0.4277, 0.5372, 0.8771], ["O", 0.0131, 0.2868, 0.8146], ["Sm", 0.2743, 0.9614, 0.7366], ["O", 0.6897, 0.2813, 0.7097], ["O", 0.2533, 0.047, 0.9015], ["O", 0.03, 0.0762, 0.8419], ["O", 0.9518, 0.8328, 0.7982], ["O", 0.6591, 0.3203, 0.9624], ["O", 0.9844, 0.9719, 0.6523], ["Sm", 0.1655, 0.0931, 0.8032], ["O", 0.0384, 0.0334, 0.9601], ["Y", 0.3077, 0.8203, 0.8684], ["Y", 0.9503, 0.6798, 0.9363], ["O", 0.2706, 0.2984, 0.7047], ["O", 0.3833, 0.3412, 0.9024], ["O", 0.892, 0.1651, 0.7094]]}, "definitions": "The barrier for holes is the channel's valence edge less the insulator's, and that for electrons is the insulator's conduction edge less the channel's. By our own rule, the glass's valence edge passes over one filled level for every 20 anions, which in oxides usually puts it 0.2 to 0.7 eV under the highest, and with nitrogen can put it further. Its conduction edge passes over up to as many empty levels that are spread over fewer than ten atoms.", "run_times": ["r²SCAN and HSE06 on the channel's crystal in our DFT code (4 atoms): 11 s on 16 vCPUs (Intel Xeon).", "melt, quench and vibrations of the glass with PET-MAD, 6 runs (95 atoms): 977 to 1,296 s each on 4 vCPUs (AMD EPYC, Intel Xeon).", "r²SCAN relaxation of the glass in our DFT code, 6 runs (95 atoms): 99 to 874 s each on 16 vCPUs (AMD EPYC, Intel Xeon).", "levels of the glass in our DFT code, once with HSE06 and twice with dielectric-dependent PBE0, 6 runs (95 atoms): 330 to 660 s each on 16 vCPUs (Intel Xeon).", "melt and quench of the insulator on the channel with PET-MAD, 10 runs (277 atoms): 821 to 1,346 s each on 16 vCPUs (AMD EPYC).", "r²SCAN relaxation of the stack in our DFT code, 10 runs (367 atoms): 501 to 1,569 s each on 16 vCPUs (AMD EPYC, Intel Xeon)."]}